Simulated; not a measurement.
{"formula": "Au5In2Al", "space_group": "Cm", "property": "Mössbauer parameters", "of": {"nucleus": "197Au"}, "method": {"name": "r²SCAN", "program": "dft", "known_error": "Those of linear gold(I) were 11 to 38% too small, and those of square-planar gold(III) up to 1.9 mm/s off, most of all where the measured one is near zero."}, "notes": ["Spin–orbit coupling is left out, which can move the gradients at and beside Au and In. In our tests it moved some heavy elements' by next to nothing, and Bi's in Bi₂Se₃ by over half.", "The line was fitted to shifts from −1.47 to +2.45 mm/s, so one outside that range may be further off."], "structure": {"cell": {"a": 6.512, "b": 8.843, "c": 6.036, "beta": 115.48}, "sites": [["Au", "2a", 0, 0, 0], ["Au", "2a", 0.2699, 0, 0.7291], ["Au", "2a", 0.5321, 0, 0.4502], ["Au", "4b", 0.3244, 0.2357, 0.097], ["In", "4b", 0.3911, 0.2819, 0.5971], ["Al", "2a", 0.6582, 0, 0.107]], "relaxed_in": "r²SCAN", "starting_structure": "a calculated one from the Alexandria database"}, "values": {"sites": {"Au1": {"isomer_shift_mm_per_s": null, "quadrupole_splitting_mm_per_s": 2.33, "Vzz_1e21_V_per_m2": 21.9, "asymmetry": 0.05, "Vzz_axis": "at 84° to its shortest bond (to Al)"}, "Au2": {"isomer_shift_mm_per_s": null, "quadrupole_splitting_mm_per_s": 2.29, "Vzz_1e21_V_per_m2": 21.0, "asymmetry": 0.44, "Vzz_axis": "towards a neighbouring Al"}, "Au3": {"isomer_shift_mm_per_s": null, "quadrupole_splitting_mm_per_s": 1.25, "Vzz_1e21_V_per_m2": 11.3, "asymmetry": 0.5, "Vzz_axis": "at 73° to its shortest bond (to Al)"}, "Au4": {"isomer_shift_mm_per_s": null, "quadrupole_splitting_mm_per_s": -1.9, "Vzz_1e21_V_per_m2": -17.8, "asymmetry": 0.15, "Vzz_axis": "at 42° to its shortest bond (to Al)"}}}, "ground_state": {"method": "r²SCAN", "program": "dft", "energy_above_hull_meV_per_atom": 67, "magnetic_order": "none"}, "notes_on_the_results": {"notes": ["The parameters are for atoms at rest. Velocities are for the γ ray of 77.3 keV. The splitting has the sign of eQVzz, for the ground level's tabulated quadrupole moment Q of +547 mb (Stone, IAEA, INDC(NDS)-0833, 2021). A site's number counts its element's sites in the structure's order.", "At Au1 the isomer shift comes out as +1.60 mm/s.", "At Au2 the isomer shift comes out as +3.50 mm/s.", "At Au3 the isomer shift comes out as +3.01 mm/s.", "At Au4 the isomer shift comes out as +2.04 mm/s.", "By Löwdin's projections in the DFT code, Au1's d orbitals hold 9.70 electrons, and dxy + dx²−y² − (dxz + dyz)/2 − dz² is −0.07, with z along the axis of Vzz; Au2's d orbitals hold 9.66 electrons, and dxy + dx²−y² − (dxz + dyz)/2 − dz² is +0.01, with z along the axis of Vzz; Au4's d orbitals hold 9.70 electrons, and dxy + dx²−y² − (dxz + dyz)/2 − dz² is +0.01, with z along the axis of Vzz. These counts move charge from anions to cations, so they compare only between sites with like neighbours, and to about 0.03 electron. A positive imbalance makes Vzz more positive, but uneven p orbitals, which aren't counted, often outweigh it.", "The isomer shift is against a source in Pt, from the density at the nucleus by a straight line that is fitted to the measured shifts of 12 sites. It misses those by nearly a fifth of their range, so the shift isn't given as a value."]}, "run_times": {"this_property": ["r²SCAN single point with electric field gradients (8 atoms, 2,700 k-points): 70 s on 16 vCPUs (Intel Xeon).", "r²SCAN single point with electric field gradients on a coarser k-mesh as a check (8 atoms, 1,200 k-points): 3.0 min on 4 vCPUs (Intel Xeon).", "r²SCAN single point (8 atoms, 567 k-points): 19 s on 16 vCPUs (AMD EPYC).", "Together these used 36 vCPU-minutes."]}}